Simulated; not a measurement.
{"material": "amorphous Nd₂Zr₂O₇ on 4H-SiC", "family": "amorphous insulators on GaN and silicon carbide", "design": {"channel": "4H-SiC", "host": "Nd", "guest": "Zr", "share": 0.5, "nitrogen": 0}, "what": "one periodic stack of amorphous Nd₂Zr₂O₇ and 4H-SiC(0001), with two interfaces", "formula": "Nd16Zr16C120H24O68Si120", "method": "Quenched from the melt with the learned potential PET-MAD, and partly relaxed in r²SCAN (our DFT code) with the channel's inner planes held. The barriers use this stack's line-up, HSE06 edges for the channel, and dielectric-dependent PBE0 edges for the vibrating glass. The channel is two mirrored halves, whose backs are capped with hydrogen and face each other across a gap.", "check_against_measurements": {"summary": "Barriers for holes were compared with 18 photoemission values from three groups, mostly of simple oxides on GaN. A change of insulator within one group's values was 0.63 eV off, against 1.03 eV for predicting no change, but among the metal oxides alone it was hardly better than predicting no change. Barriers for electrons failed the same check (1.6 eV off, no better than no change), and oxynitrides, the interface's own dipole and the other properties are unchecked.", "properties": {"barrier for holes": {"bar": "missed, with an error in a change of 0.63 eV, where 0.5 was allowed and predicting no change gives 1.03", "least_change_taken_as_resolved": "0.65 eV"}}, "failed": {"barrier for electrons": "an error in a change of 1.63 eV, against a bar of 0.50 and 1.60 for predicting no change"}}, "known_limit": "Against 12 measured cases on GaN and SiC, ten of this method's conduction edges were within about 0.8 eV, as often high as low. MgO's was about 3 eV too low, and that of an oxide of Al and Ti 1.5 eV too high. So a change in the barrier for electrons between insulators was no better than predicting none. Where our DFT code holds a lanthanide's 4f shell in the core, it uses pslibrary's PAW files with an added f projector. That projector was set by agreement with VASP, so a repeat in VASP isn't wholly independent.", "caveats": ["The learned potential treated Nd as La. DFT has Nd with its 4f shell in the core, so the edges leave out any 4f levels.", "By our own rule, a cell is partly crystallised if its cations' strongest Bragg peak is over half a perfect crystal's. Glassy ones have 0.15 to 0.4 of it, and some lie between.", "The hybrid's gaps of these glasses can miss those of real films by about 2 eV either way. Silica's is 9.9 eV against a measured 8.9 (Afanas'ev and Stesmans, 2000), and MgO's barriers on GaN are 2.3 eV for holes and 0.1 for electrons, against a measured 1.2 and 2.8 (Supardan and colleagues, 2019)."], "quench_ps": 13.8, "partly_crystallised": false, "strongest_bragg_peak_of_the_cations": 0.313, "barriers_ev": {"electrons": 0.475, "holes": 1.928}, "r2scan_gap_at_one_k_point_ev": 0.955, "largest_force_left_ev_angstrom": 0.113, "structure_from_learned_potential": {"lattice_angstrom": [[9.228, 5.328, 0.0], [-9.228, 5.328, 0.0], [0.0, 0.0, 45.003]], "sites_fractional": [["Si", 0.9988, 0.4979, 0.6109], ["Si", 0.1649, 0.8364, 0.6096], ["Si", 0.9981, 0.0039, 0.6087], ["Si", 0.169, 0.3376, 0.6114], ["Si", 0.3318, 0.6688, 0.6104], ["Si", 0.3364, 0.1706, 0.6094], ["Si", 0.5009, 0.5023, 0.61], ["Si", 0.6627, 0.8329, 0.6086], ["Si", 0.4982, 0.0015, 0.6097], ["Si", 0.6693, 0.3385, 0.6084], ["Si", 0.8318, 0.6721, 0.6086], ["Si", 0.8294, 0.1656, 0.6084], ["C", 0.1648, 0.668, 0.5966], ["C", 0.3322, 0.0016, 0.5955], ["C", 0.168, 0.1699, 0.5963], ["C", 0.3337, 0.5032, 0.5963], ["C", 0.4973, 0.8349, 0.5957], ["C", 0.5009, 0.3361, 0.5953], ["C", 0.6649, 0.6678, 0.5947], ["C", 0.8309, 0.9993, 0.5948], ["C", 0.6637, 0.168, 0.5951], ["C", 0.8358, 0.505, 0.5957], ["C", 0.0002, 0.8374, 0.5953], ["C", 0.0003, 0.3335, 0.5958], ["Si", 0.1662, 0.6666, 0.5537], ["Si", 0.3331, 0.0002, 0.5532], ["Si", 0.1669, 0.1675, 0.5536], ["Si", 0.3331, 0.5006, 0.5537], ["Si", 0.4992, 0.8335, 0.5533], ["Si", 0.4999, 0.3337, 0.5532], ["Si", 0.6661, 0.6665, 0.5529], ["Si", 0.833, 0.9997, 0.5529], ["Si", 0.6658, 0.1667, 0.5531], ["Si", 0.834, 0.5009, 0.5533], ["Si", 0.0002, 0.8341, 0.5531], ["Si", 0.0005, 0.3337, 0.5536], ["C", 0.1667, 0.5, 0.5391], ["C", 0.3333, 0.8333, 0.5391], ["C", 0.1667, 1.0, 0.5391], ["C", 0.3333, 0.3333, 0.5391], ["C", 0.5, 0.6667, 0.5391], ["C", 0.5, 0.1667, 0.5391], ["C", 0.6667, 0.5, 0.5391], ["C", 0.8333, 0.8333, 0.5391], ["C", 0.6667, 1.0, 0.5391], ["C", 0.8333, 0.3333, 0.5391], ["C", 0.0, 0.6667, 0.5391], ["C", 0.0, 0.1667, 0.5391], ["Si", 0.1667, 0.5, 0.497], ["Si", 0.3333, 0.8333, 0.497], ["Si", 0.1667, 1.0, 0.497], ["Si", 0.3333, 0.3333, 0.497], ["Si", 0.5, 0.6667, 0.497], ["Si", 0.5, 0.1667, 0.497], ["Si", 0.6667, 0.5, 0.497], ["Si", 0.8333, 0.8333, 0.497], ["Si", 0.6667, 1.0, 0.497], ["Si", 0.8333, 0.3333, 0.497], ["Si", 0.0, 0.6667, 0.497], ["Si", 0.0, 0.1667, 0.497], ["C", 0.1667, 0.6667, 0.483], ["C", 0.3333, 0.0, 0.483], ["C", 0.1667, 0.1667, 0.483], ["C", 0.3333, 0.5, 0.483], ["C", 0.5, 0.8333, 0.483], ["C", 0.5, 0.3333, 0.483], ["C", 0.6667, 0.6667, 0.483], ["C", 0.8333, 0.0, 0.483], ["C", 0.6667, 0.1667, 0.483], ["C", 0.8333, 0.5, 0.483], ["C", 0.0, 0.8333, 0.483], ["C", 0.0, 0.3333, 0.483], ["Si", 0.1667, 0.6667, 0.4411], ["Si", 0.3333, 0.0, 0.4411], ["Si", 0.1667, 0.1667, 0.4411], ["Si", 0.3333, 0.5, 0.4411], ["Si", 0.5, 0.8333, 0.4411], ["Si", 0.5, 0.3333, 0.4411], ["Si", 0.6667, 0.6667, 0.4411], ["Si", 0.8333, 0.0, 0.4411], ["Si", 0.6667, 0.1667, 0.4411], ["Si", 0.8333, 0.5, 0.4411], ["Si", 0.0, 0.8333, 0.4411], ["Si", 0.0, 0.3333, 0.4411], ["C", 1.0, 0.5, 0.4272], ["C", 0.1667, 0.8333, 0.4272], ["C", 0.0, 0.0, 0.4272], ["C", 0.1667, 0.3333, 0.4272], ["C", 0.3333, 0.6667, 0.4272], ["C", 0.3333, 0.1667, 0.4272], ["C", 0.5, 0.5, 0.4272], ["C", 0.6667, 0.8333, 0.4272], ["C", 0.5, 1.0, 0.4272], ["C", 0.6667, 0.3333, 0.4272], ["C", 0.8333, 0.6667, 0.4272], ["C", 0.8333, 0.1667, 0.4272], ["Si", 1.0, 0.5, 0.3852], ["Si", 0.1667, 0.8333, 0.3852], ["Si", 0.0, 0.0, 0.3852], ["Si", 0.1667, 0.3333, 0.3852], ["Si", 0.3333, 0.6667, 0.3852], ["Si", 0.3333, 0.1667, 0.3852], ["Si", 0.5, 0.5, 0.3852], ["Si", 0.6667, 0.8333, 0.3852], ["Si", 0.5, 1.0, 0.3852], ["Si", 0.6667, 0.3333, 0.3852], ["Si", 0.8333, 0.6667, 0.3852], ["Si", 0.8333, 0.1667, 0.3852], ["C", 0.1667, 0.6667, 0.3711], ["C", 0.3333, 0.0, 0.3711], ["C", 0.1667, 0.1667, 0.3711], ["C", 0.3333, 0.5, 0.3711], ["C", 0.5, 0.8333, 0.3711], ["C", 0.5, 0.3333, 0.3711], ["C", 0.6667, 0.6667, 0.3711], ["C", 0.8333, 0.0, 0.3711], ["C", 0.6667, 0.1667, 0.3711], ["C", 0.8333, 0.5, 0.3711], ["C", 0.0, 0.8333, 0.3711], ["C", 0.0, 0.3333, 0.3711], ["H", 0.1667, 0.6667, 0.3474], ["H", 0.3333, 0.0, 0.3474], ["H", 0.1667, 0.1667, 0.3474], ["H", 0.3333, 0.5, 0.3474], ["H", 0.5, 0.8333, 0.3474], ["H", 0.5, 0.3333, 0.3474], ["H", 0.6667, 0.6667, 0.3474], ["H", 0.8333, 0.0, 0.3474], ["H", 0.6667, 0.1667, 0.3474], ["H", 0.8333, 0.5, 0.3474], ["H", 0.0, 0.8333, 0.3474], ["H", 0.0, 0.3333, 0.3474], ["Si", 0.0047, 0.5006, 0.9983], ["Si", 0.1686, 0.8357, 0.9992], ["Si", 0.9974, 0.995, 0.001], ["Si", 0.1651, 0.3291, 0.9995], ["Si", 0.3383, 0.6681, 0.9986], ["Si", 0.3374, 0.1677, 0.001], ["Si", 0.5015, 0.4991, 0.9998], ["Si", 0.668, 0.8319, 0.0035], ["Si", 0.5022, 0.0018, 0.999], ["Si", 0.668, 0.3347, 0.9983], ["Si", 0.8362, 0.666, 0.0002], ["Si", 0.8312, 0.1624, 0.9992], ["C", 0.1702, 0.6679, 0.0131], ["C", 0.3359, 0.0003, 0.0139], ["C", 0.1667, 0.1638, 0.0141], ["C", 0.3332, 0.4986, 0.0129], ["C", 0.501, 0.8346, 0.0141], ["C", 0.5027, 0.3341, 0.0143], ["C", 0.6682, 0.665, 0.0147], ["C", 0.8346, 0.9998, 0.0149], ["C", 0.6676, 0.1678, 0.0133], ["C", 0.8361, 0.4988, 0.0132], ["C", 0.001, 0.8319, 0.0143], ["C", 0.9993, 0.331, 0.0132], ["Si", 0.1672, 0.6668, 0.0552], ["Si", 0.3339, 0.9999, 0.0558], ["Si", 0.1667, 0.1663, 0.0559], ["Si", 0.3329, 0.4997, 0.0553], ["Si", 0.5, 0.8336, 0.0561], ["Si", 0.5008, 0.3335, 0.0559], ["Si", 0.6669, 0.6664, 0.0563], ["Si", 0.8334, 0.0, 0.0565], ["Si", 0.6668, 0.1673, 0.0554], ["Si", 0.8339, 0.4994, 0.0554], ["Si", 0.0004, 0.8329, 0.056], ["Si", 0.9997, 0.3331, 0.0553], ["C", 0.1667, 0.5, 0.0698], ["C", 0.3333, 0.8333, 0.0698], ["C", 0.1667, 1.0, 0.0698], ["C", 0.3333, 0.3333, 0.0698], ["C", 0.5, 0.6667, 0.0698], ["C", 0.5, 0.1667, 0.0698], ["C", 0.6667, 0.5, 0.0698], ["C", 0.8333, 0.8333, 0.0698], ["C", 0.6667, 1.0, 0.0698], ["C", 0.8333, 0.3333, 0.0698], ["C", 0.0, 0.6667, 0.0698], ["C", 0.0, 0.1667, 0.0698], ["Si", 0.1667, 0.5, 0.1119], ["Si", 0.3333, 0.8333, 0.1119], ["Si", 0.1667, 1.0, 0.1119], ["Si", 0.3333, 0.3333, 0.1119], ["Si", 0.5, 0.6667, 0.1119], ["Si", 0.5, 0.1667, 0.1119], ["Si", 0.6667, 0.5, 0.1119], ["Si", 0.8333, 0.8333, 0.1119], ["Si", 0.6667, 1.0, 0.1119], ["Si", 0.8333, 0.3333, 0.1119], ["Si", 0.0, 0.6667, 0.1119], ["Si", 0.0, 0.1667, 0.1119], ["C", 0.1667, 0.6667, 0.1259], ["C", 0.3333, 0.0, 0.1259], ["C", 0.1667, 0.1667, 0.1259], ["C", 0.3333, 0.5, 0.1259], ["C", 0.5, 0.8333, 0.1259], ["C", 0.5, 0.3333, 0.1259], ["C", 0.6667, 0.6667, 0.1259], ["C", 0.8333, 0.0, 0.1259], ["C", 0.6667, 0.1667, 0.1259], ["C", 0.8333, 0.5, 0.1259], ["C", 0.0, 0.8333, 0.1259], ["C", 0.0, 0.3333, 0.1259], ["Si", 0.1667, 0.6667, 0.1679], ["Si", 0.3333, 0.0, 0.1679], ["Si", 0.1667, 0.1667, 0.1679], ["Si", 0.3333, 0.5, 0.1679], ["Si", 0.5, 0.8333, 0.1679], ["Si", 0.5, 0.3333, 0.1679], ["Si", 0.6667, 0.6667, 0.1679], ["Si", 0.8333, 0.0, 0.1679], ["Si", 0.6667, 0.1667, 0.1679], ["Si", 0.8333, 0.5, 0.1679], ["Si", 0.0, 0.8333, 0.1679], ["Si", 0.0, 0.3333, 0.1679], ["C", 1.0, 0.5, 0.1817], ["C", 0.1667, 0.8333, 0.1817], ["C", 0.0, 0.0, 0.1817], ["C", 0.1667, 0.3333, 0.1817], ["C", 0.3333, 0.6667, 0.1817], ["C", 0.3333, 0.1667, 0.1817], ["C", 0.5, 0.5, 0.1817], ["C", 0.6667, 0.8333, 0.1817], ["C", 0.5, 1.0, 0.1817], ["C", 0.6667, 0.3333, 0.1817], ["C", 0.8333, 0.6667, 0.1817], ["C", 0.8333, 0.1667, 0.1817], ["Si", 1.0, 0.5, 0.2238], ["Si", 0.1667, 0.8333, 0.2238], ["Si", 0.0, 0.0, 0.2238], ["Si", 0.1667, 0.3333, 0.2238], ["Si", 0.3333, 0.6667, 0.2238], ["Si", 0.3333, 0.1667, 0.2238], ["Si", 0.5, 0.5, 0.2238], ["Si", 0.6667, 0.8333, 0.2238], ["Si", 0.5, 1.0, 0.2238], ["Si", 0.6667, 0.3333, 0.2238], ["Si", 0.8333, 0.6667, 0.2238], ["Si", 0.8333, 0.1667, 0.2238], ["C", 0.1667, 0.6667, 0.2378], ["C", 0.3333, 0.0, 0.2378], ["C", 0.1667, 0.1667, 0.2378], ["C", 0.3333, 0.5, 0.2378], ["C", 0.5, 0.8333, 0.2378], ["C", 0.5, 0.3333, 0.2378], ["C", 0.6667, 0.6667, 0.2378], ["C", 0.8333, 0.0, 0.2378], ["C", 0.6667, 0.1667, 0.2378], ["C", 0.8333, 0.5, 0.2378], ["C", 0.0, 0.8333, 0.2378], ["C", 0.0, 0.3333, 0.2378], ["H", 0.1667, 0.6667, 0.2616], ["H", 0.3333, 0.0, 0.2616], ["H", 0.1667, 0.1667, 0.2616], ["H", 0.3333, 0.5, 0.2616], ["H", 0.5, 0.8333, 0.2616], ["H", 0.5, 0.3333, 0.2616], ["H", 0.6667, 0.6667, 0.2616], ["H", 0.8333, 0.0, 0.2616], ["H", 0.6667, 0.1667, 0.2616], ["H", 0.8333, 0.5, 0.2616], ["H", 0.0, 0.8333, 0.2616], ["H", 0.0, 0.3333, 0.2616], ["Zr", 0.8014, 0.8344, 0.6741], ["O", 0.4508, 0.4727, 0.7365], ["O", 0.6749, 0.3447, 0.6451], ["O", 0.1663, 0.8455, 0.647], ["O", 0.1184, 0.2417, 0.9078], ["O", 0.0681, 0.6925, 0.8493], ["O", 0.5044, 0.5039, 0.6461], ["Zr", 0.7467, 0.3092, 0.7389], ["O", 0.519, 0.1522, 0.8655], ["O", 0.994, 0.4875, 0.6473], ["O", 0.062, 0.9348, 0.826], ["O", 0.5808, 0.5907, 0.7885], ["Zr", 0.6725, 0.5773, 0.7472], ["O", 0.804, 0.9871, 0.7026], ["Nd", 0.6122, 0.6313, 0.8682], ["O", 0.3616, 0.0723, 0.8088], ["Nd", 0.3903, 0.8931, 0.786], ["O", 0.5741, 0.8582, 0.7619], ["O", 0.2642, 0.0995, 0.9061], ["O", 0.4672, 0.8145, 0.7016], ["Nd", 0.515, 0.1639, 0.9209], ["O", 0.8293, 0.6604, 0.9644], ["O", 0.661, 0.8545, 0.8547], ["Zr", 0.907, 0.2508, 0.7992], ["O", 0.155, 0.3072, 0.9634], ["O", 0.4972, 0.3904, 0.9038], ["Zr", 0.6762, 0.532, 0.9356], ["O", 0.2836, 0.2136, 0.8459], ["O", 0.8163, 0.1538, 0.6439], ["Nd", 0.6972, 0.8537, 0.8015], ["O", 0.5072, 0.0025, 0.9629], ["Zr", 0.5463, 0.1931, 0.6736], ["O", 0.594, 0.3386, 0.7075], ["Zr", 0.3159, 0.8232, 0.6762], ["O", 0.1652, 0.1657, 0.7057], ["O", 0.9189, 0.4164, 0.7745], ["Zr", 0.1658, 0.0335, 0.6748], ["O", 0.3312, 0.6788, 0.6476], ["Nd", 0.6274, 0.9003, 0.9339], ["O", 0.1444, 0.7215, 0.7764], ["Zr", 0.1585, 0.1363, 0.8056], ["O", 0.2238, 0.5129, 0.7459], ["O", 0.5285, 0.0874, 0.7479], ["O", 0.703, 0.0981, 0.8196], ["Nd", 0.3826, 0.2084, 0.7406], ["O", 0.9915, 0.8667, 0.6965], ["O", 0.9432, 0.0755, 0.7947], ["Zr", 0.5963, 0.0104, 0.8607], ["O", 0.3583, 0.6836, 0.9626], ["O", 0.1385, 0.3482, 0.8055], ["Nd", 0.9634, 0.0019, 0.7409], ["O", 0.82, 0.1419, 0.9633], ["O", 0.3991, 0.8675, 0.841], ["Zr", 0.6261, 0.9826, 0.7254], ["O", 0.3421, 0.0256, 0.6948], ["O", 0.1502, 0.6944, 0.704], ["O", 0.0188, 0.502, 0.9622], ["O", 0.6622, 0.3406, 0.9618], ["Nd", 0.2107, 0.5672, 0.8408], ["Nd", 0.5412, 0.3007, 0.8171], ["Nd", 0.2153, 0.7165, 0.9299], ["O", 0.677, 0.7038, 0.9147], ["O", 0.9367, 0.4052, 0.7125], ["O", 0.8326, 0.6907, 0.6451], ["O", 0.4861, 1.0, 0.6468], ["O", 0.3535, 0.3083, 0.7882], ["O", 0.3382, 0.1714, 0.9644], ["Nd", 0.2568, 0.9655, 0.8567], ["O", 0.3756, 0.6558, 0.8035], ["Nd", 0.9006, 0.5806, 0.6816], ["Nd", 0.9569, 0.7121, 0.8026], ["O", 0.7588, 0.5471, 0.8419], ["O", 0.1752, 0.342, 0.6478], ["Zr", 0.0769, 0.5695, 0.7428], ["O", 0.4373, 0.8925, 0.9039], ["O", 0.5175, 0.5045, 0.9642], ["O", 0.0723, 0.524, 0.8943], ["O", 0.6883, 0.1643, 0.6986], ["Nd", 0.9449, 0.3152, 0.926], ["Nd", 0.9723, 0.2565, 0.6787], ["O", 0.8532, 0.5626, 0.7367], ["O", 0.9903, 0.991, 0.9644], ["Zr", 0.8993, 0.5078, 0.8672], ["Zr", 0.1596, 0.1349, 0.9418], ["O", 0.8088, 0.1553, 0.7541], ["O", 0.8285, 0.7807, 0.7669], ["O", 0.3453, 0.1698, 0.6465], ["O", 0.6579, 0.8252, 0.645], ["O", 0.7179, 0.106, 0.9015], ["O", 0.1637, 0.0483, 0.7662], ["Zr", 0.3025, 0.3081, 0.8842], ["Zr", 0.3559, 0.4959, 0.7768], ["O", 0.1688, 0.8444, 0.9634], ["O", 0.6278, 0.3702, 0.7673], ["O", 0.682, 0.6726, 0.7036], ["O", 0.9264, 0.3776, 0.839], ["O", 0.3573, 0.5063, 0.8687], ["Nd", 0.4263, 0.5594, 0.6854], ["O", 0.9943, 0.0045, 0.6462], ["O", 0.7834, 0.4596, 0.9058]]}, "structure_after_r2scan": {"lattice_angstrom": [[9.228, 5.328, 0.0], [-9.228, 5.328, 0.0], [0.0, 0.0, 45.003]], "sites_fractional": [["Si", 0.9988, 0.4971, 0.6106], ["Si", 0.166, 0.8352, 0.6096], ["Si", 0.9988, 0.003, 0.6085], ["Si", 0.167, 0.3355, 0.6113], ["Si", 0.3327, 0.6679, 0.6104], ["Si", 0.3366, 0.1702, 0.6088], ["Si", 0.4995, 0.5016, 0.6106], ["Si", 0.6642, 0.8331, 0.6084], ["Si", 0.4998, 0.0021, 0.609], ["Si", 0.6688, 0.3379, 0.6079], ["Si", 0.8315, 0.6706, 0.609], ["Si", 0.8302, 0.1659, 0.6083], ["C", 0.1657, 0.6674, 0.5965], ["C", 0.3326, 0.0009, 0.5953], ["C", 0.1678, 0.169, 0.596], ["C", 0.3328, 0.5019, 0.5964], ["C", 0.4984, 0.8346, 0.5956], ["C", 0.5007, 0.3364, 0.5952], ["C", 0.6648, 0.6669, 0.595], ["C", 0.8319, 0.9995, 0.5947], ["C", 0.6648, 0.1683, 0.5947], ["C", 0.8356, 0.5045, 0.5956], ["C", 0.0004, 0.8361, 0.5955], ["C", 1.0, 0.3331, 0.5955], ["Si", 0.1664, 0.6665, 0.5538], ["Si", 0.3331, 0.9999, 0.5532], ["Si", 0.1668, 0.1673, 0.5535], ["Si", 0.333, 0.5003, 0.5539], ["Si", 0.4994, 0.8333, 0.5533], ["Si", 0.4999, 0.334, 0.5532], ["Si", 0.666, 0.6662, 0.5532], ["Si", 0.8332, 0.9997, 0.5529], ["Si", 0.666, 0.1667, 0.5529], ["Si", 0.834, 0.501, 0.5534], ["Si", 0.0002, 0.8337, 0.5532], ["Si", 0.0004, 0.3335, 0.5536], ["C", 0.1667, 0.5, 0.5391], ["C", 0.3333, 0.8333, 0.5391], ["C", 0.1667, 1.0, 0.5391], ["C", 0.3333, 0.3333, 0.5391], ["C", 0.5, 0.6667, 0.5391], ["C", 0.5, 0.1667, 0.5391], ["C", 0.6667, 0.5, 0.5391], ["C", 0.8333, 0.8333, 0.5391], ["C", 0.6667, 1.0, 0.5391], ["C", 0.8333, 0.3333, 0.5391], ["C", 0.0, 0.6667, 0.5391], ["C", 0.0, 0.1667, 0.5391], ["Si", 0.1667, 0.5, 0.497], ["Si", 0.3333, 0.8333, 0.497], ["Si", 0.1667, 1.0, 0.497], ["Si", 0.3333, 0.3333, 0.497], ["Si", 0.5, 0.6667, 0.497], ["Si", 0.5, 0.1667, 0.497], ["Si", 0.6667, 0.5, 0.497], ["Si", 0.8333, 0.8333, 0.497], ["Si", 0.6667, 1.0, 0.497], ["Si", 0.8333, 0.3333, 0.497], ["Si", 0.0, 0.6667, 0.497], ["Si", 0.0, 0.1667, 0.497], ["C", 0.1667, 0.6667, 0.483], ["C", 0.3333, 0.0, 0.483], ["C", 0.1667, 0.1667, 0.483], ["C", 0.3333, 0.5, 0.483], ["C", 0.5, 0.8333, 0.483], ["C", 0.5, 0.3333, 0.483], ["C", 0.6667, 0.6667, 0.483], ["C", 0.8333, 0.0, 0.483], ["C", 0.6667, 0.1667, 0.483], ["C", 0.8333, 0.5, 0.483], ["C", 0.0, 0.8333, 0.483], ["C", 0.0, 0.3333, 0.483], ["Si", 0.1667, 0.6667, 0.4411], ["Si", 0.3333, 0.0, 0.4411], ["Si", 0.1667, 0.1667, 0.4411], ["Si", 0.3333, 0.5, 0.4411], ["Si", 0.5, 0.8333, 0.4411], ["Si", 0.5, 0.3333, 0.4411], ["Si", 0.6667, 0.6667, 0.4411], ["Si", 0.8333, 0.0, 0.4411], ["Si", 0.6667, 0.1667, 0.4411], ["Si", 0.8333, 0.5, 0.4411], ["Si", 0.0, 0.8333, 0.4411], ["Si", 0.0, 0.3333, 0.4411], ["C", 1.0, 0.5, 0.4272], ["C", 0.1667, 0.8333, 0.4272], ["C", 0.0, 0.0, 0.4272], ["C", 0.1667, 0.3333, 0.4272], ["C", 0.3333, 0.6667, 0.4272], ["C", 0.3333, 0.1667, 0.4272], ["C", 0.5, 0.5, 0.4272], ["C", 0.6667, 0.8333, 0.4272], ["C", 0.5, 1.0, 0.4272], ["C", 0.6667, 0.3333, 0.4272], ["C", 0.8333, 0.6667, 0.4272], ["C", 0.8333, 0.1667, 0.4272], ["Si", 1.0, 0.5, 0.3852], ["Si", 0.1667, 0.8333, 0.3852], ["Si", 0.0, 0.0, 0.3852], ["Si", 0.1667, 0.3333, 0.3852], ["Si", 0.3333, 0.6667, 0.3852], ["Si", 0.3333, 0.1667, 0.3852], ["Si", 0.5, 0.5, 0.3852], ["Si", 0.6667, 0.8333, 0.3852], ["Si", 0.5, 1.0, 0.3852], ["Si", 0.6667, 0.3333, 0.3852], ["Si", 0.8333, 0.6667, 0.3852], ["Si", 0.8333, 0.1667, 0.3852], ["C", 0.1667, 0.6667, 0.3711], ["C", 0.3333, 0.0, 0.3711], ["C", 0.1667, 0.1667, 0.3711], ["C", 0.3333, 0.5, 0.3711], ["C", 0.5, 0.8333, 0.3711], ["C", 0.5, 0.3333, 0.3711], ["C", 0.6667, 0.6667, 0.3711], ["C", 0.8333, 0.0, 0.3711], ["C", 0.6667, 0.1667, 0.3711], ["C", 0.8333, 0.5, 0.3711], ["C", 0.0, 0.8333, 0.3711], ["C", 0.0, 0.3333, 0.3711], ["H", 0.1667, 0.6667, 0.3474], ["H", 0.3333, 0.0, 0.3474], ["H", 0.1667, 0.1667, 0.3474], ["H", 0.3333, 0.5, 0.3474], ["H", 0.5, 0.8333, 0.3474], ["H", 0.5, 0.3333, 0.3474], ["H", 0.6667, 0.6667, 0.3474], ["H", 0.8333, 0.0, 0.3474], ["H", 0.6667, 0.1667, 0.3474], ["H", 0.8333, 0.5, 0.3474], ["H", 0.0, 0.8333, 0.3474], ["H", 0.0, 0.3333, 0.3474], ["Si", 0.0028, 0.4971, 0.9978], ["Si", 0.1665, 0.834, 0.9987], ["Si", 0.998, 0.9935, 0.0003], ["Si", 0.1625, 0.3258, 0.9987], ["Si", 0.3351, 0.6655, 0.9978], ["Si", 0.3367, 0.1663, 0.0006], ["Si", 0.4967, 0.4963, 0.9995], ["Si", 0.6671, 0.83, 0.0091], ["Si", 0.5008, 0.0034, 0.9987], ["Si", 0.6668, 0.3345, 0.9968], ["Si", 0.8363, 0.6654, 0.9998], ["Si", 0.8276, 0.1607, 0.9988], ["C", 0.1685, 0.6662, 0.0125], ["C", 0.3341, 0.9987, 0.0137], ["C", 0.1662, 0.1625, 0.0137], ["C", 0.33, 0.4968, 0.0125], ["C", 0.5004, 0.8335, 0.0132], ["C", 0.5017, 0.3332, 0.0136], ["C", 0.6663, 0.6627, 0.0144], ["C", 0.834, 0.9983, 0.0144], ["C", 0.6662, 0.168, 0.0129], ["C", 0.835, 0.4978, 0.0124], ["C", 0.9997, 0.8308, 0.0142], ["C", 0.9973, 0.3281, 0.0128], ["Si", 0.1665, 0.6661, 0.0549], ["Si", 0.3336, 0.0001, 0.0555], ["Si", 0.1669, 0.1659, 0.0557], ["Si", 0.3315, 0.4987, 0.0551], ["Si", 0.4991, 0.8335, 0.0565], ["Si", 0.5004, 0.3329, 0.0555], ["Si", 0.6666, 0.6652, 0.0569], ["Si", 0.8343, 0.0006, 0.057], ["Si", 0.6666, 0.1683, 0.0551], ["Si", 0.834, 0.499, 0.0549], ["Si", 0.0006, 0.8327, 0.0558], ["Si", 0.9992, 0.3328, 0.0551], ["C", 0.1667, 0.5, 0.0698], ["C", 0.3333, 0.8333, 0.0698], ["C", 0.1667, 1.0, 0.0698], ["C", 0.3333, 0.3333, 0.0698], ["C", 0.5, 0.6667, 0.0698], ["C", 0.5, 0.1667, 0.0698], ["C", 0.6667, 0.5, 0.0698], ["C", 0.8333, 0.8333, 0.0698], ["C", 0.6667, 1.0, 0.0698], ["C", 0.8333, 0.3333, 0.0698], ["C", 0.0, 0.6667, 0.0698], ["C", 0.0, 0.1667, 0.0698], ["Si", 0.1667, 0.5, 0.1119], ["Si", 0.3333, 0.8333, 0.1119], ["Si", 0.1667, 1.0, 0.1119], ["Si", 0.3333, 0.3333, 0.1119], ["Si", 0.5, 0.6667, 0.1119], ["Si", 0.5, 0.1667, 0.1119], ["Si", 0.6667, 0.5, 0.1119], ["Si", 0.8333, 0.8333, 0.1119], ["Si", 0.6667, 1.0, 0.1119], ["Si", 0.8333, 0.3333, 0.1119], ["Si", 0.0, 0.6667, 0.1119], ["Si", 0.0, 0.1667, 0.1119], ["C", 0.1667, 0.6667, 0.1259], ["C", 0.3333, 0.0, 0.1259], ["C", 0.1667, 0.1667, 0.1259], ["C", 0.3333, 0.5, 0.1259], ["C", 0.5, 0.8333, 0.1259], ["C", 0.5, 0.3333, 0.1259], ["C", 0.6667, 0.6667, 0.1259], ["C", 0.8333, 0.0, 0.1259], ["C", 0.6667, 0.1667, 0.1259], ["C", 0.8333, 0.5, 0.1259], ["C", 0.0, 0.8333, 0.1259], ["C", 0.0, 0.3333, 0.1259], ["Si", 0.1667, 0.6667, 0.1679], ["Si", 0.3333, 0.0, 0.1679], ["Si", 0.1667, 0.1667, 0.1679], ["Si", 0.3333, 0.5, 0.1679], ["Si", 0.5, 0.8333, 0.1679], ["Si", 0.5, 0.3333, 0.1679], ["Si", 0.6667, 0.6667, 0.1679], ["Si", 0.8333, 0.0, 0.1679], ["Si", 0.6667, 0.1667, 0.1679], ["Si", 0.8333, 0.5, 0.1679], ["Si", 0.0, 0.8333, 0.1679], ["Si", 0.0, 0.3333, 0.1679], ["C", 1.0, 0.5, 0.1817], ["C", 0.1667, 0.8333, 0.1817], ["C", 0.0, 0.0, 0.1817], ["C", 0.1667, 0.3333, 0.1817], ["C", 0.3333, 0.6667, 0.1817], ["C", 0.3333, 0.1667, 0.1817], ["C", 0.5, 0.5, 0.1817], ["C", 0.6667, 0.8333, 0.1817], ["C", 0.5, 1.0, 0.1817], ["C", 0.6667, 0.3333, 0.1817], ["C", 0.8333, 0.6667, 0.1817], ["C", 0.8333, 0.1667, 0.1817], ["Si", 1.0, 0.5, 0.2238], ["Si", 0.1667, 0.8333, 0.2238], ["Si", 0.0, 0.0, 0.2238], ["Si", 0.1667, 0.3333, 0.2238], ["Si", 0.3333, 0.6667, 0.2238], ["Si", 0.3333, 0.1667, 0.2238], ["Si", 0.5, 0.5, 0.2238], ["Si", 0.6667, 0.8333, 0.2238], ["Si", 0.5, 1.0, 0.2238], ["Si", 0.6667, 0.3333, 0.2238], ["Si", 0.8333, 0.6667, 0.2238], ["Si", 0.8333, 0.1667, 0.2238], ["C", 0.1667, 0.6667, 0.2378], ["C", 0.3333, 0.0, 0.2378], ["C", 0.1667, 0.1667, 0.2378], ["C", 0.3333, 0.5, 0.2378], ["C", 0.5, 0.8333, 0.2378], ["C", 0.5, 0.3333, 0.2378], ["C", 0.6667, 0.6667, 0.2378], ["C", 0.8333, 0.0, 0.2378], ["C", 0.6667, 0.1667, 0.2378], ["C", 0.8333, 0.5, 0.2378], ["C", 0.0, 0.8333, 0.2378], ["C", 0.0, 0.3333, 0.2378], ["H", 0.1667, 0.6667, 0.2616], ["H", 0.3333, 0.0, 0.2616], ["H", 0.1667, 0.1667, 0.2616], ["H", 0.3333, 0.5, 0.2616], ["H", 0.5, 0.8333, 0.2616], ["H", 0.5, 0.3333, 0.2616], ["H", 0.6667, 0.6667, 0.2616], ["H", 0.8333, 0.0, 0.2616], ["H", 0.6667, 0.1667, 0.2616], ["H", 0.8333, 0.5, 0.2616], ["H", 0.0, 0.8333, 0.2616], ["H", 0.0, 0.3333, 0.2616], ["Zr", 0.8063, 0.8389, 0.6737], ["O", 0.456, 0.4631, 0.7347], ["O", 0.673, 0.3424, 0.6444], ["O", 0.1694, 0.8425, 0.6471], ["O", 0.1252, 0.2365, 0.9066], ["O", 0.0883, 0.6907, 0.8483], ["O", 0.4997, 0.5036, 0.6466], ["Zr", 0.7625, 0.3238, 0.7369], ["O", 0.5297, 0.1492, 0.8647], ["O", 0.9945, 0.4875, 0.6468], ["O", 0.0724, 0.9259, 0.8236], ["O", 0.5784, 0.5958, 0.7857], ["Zr", 0.6756, 0.5741, 0.7463], ["O", 0.824, 0.9994, 0.7032], ["Nd", 0.6353, 0.6287, 0.8694], ["O", 0.3722, 0.0686, 0.8075], ["Nd", 0.4009, 0.8892, 0.7853], ["O", 0.5975, 0.8707, 0.7636], ["O", 0.2623, 0.084, 0.9047], ["O", 0.4831, 0.8212, 0.7012], ["Nd", 0.5024, 0.1466, 0.9208], ["O", 0.8257, 0.6632, 0.9641], ["O", 0.6732, 0.8456, 0.8527], ["Zr", 0.9201, 0.2558, 0.7969], ["O", 0.149, 0.2986, 0.9624], ["O", 0.4986, 0.3723, 0.905], ["Zr", 0.6699, 0.5371, 0.9357], ["O", 0.2912, 0.2047, 0.845], ["O", 0.8165, 0.1543, 0.6438], ["Nd", 0.7225, 0.8566, 0.8013], ["O", 0.5041, 0.0041, 0.9627], ["Zr", 0.5561, 0.1959, 0.6737], ["O", 0.5988, 0.3369, 0.7076], ["Zr", 0.3322, 0.8313, 0.6754], ["O", 0.1689, 0.16, 0.7061], ["O", 0.9429, 0.4342, 0.7735], ["Zr", 0.1736, 0.037, 0.6741], ["O", 0.3362, 0.6799, 0.6476], ["Nd", 0.5971, 0.8867, 0.9324], ["O", 0.1612, 0.7369, 0.7718], ["Zr", 0.1664, 0.1264, 0.8037], ["O", 0.2438, 0.5173, 0.7407], ["O", 0.5185, 0.0714, 0.7464], ["O", 0.7244, 0.1001, 0.8196], ["Nd", 0.392, 0.2044, 0.74], ["O", 0.9964, 0.8613, 0.6956], ["O", 0.9532, 0.0737, 0.7909], ["Zr", 0.6134, 0.012, 0.858], ["O", 0.3558, 0.6858, 0.9617], ["O", 0.148, 0.3464, 0.8035], ["Nd", 0.9747, 0.9806, 0.7393], ["O", 0.8128, 0.1328, 0.9632], ["O", 0.419, 0.8694, 0.8395], ["Zr", 0.6378, 0.9896, 0.7267], ["O", 0.3501, 0.0309, 0.6938], ["O", 0.1657, 0.7023, 0.7029], ["O", 0.0169, 0.4925, 0.9616], ["O", 0.6612, 0.342, 0.9599], ["Nd", 0.2181, 0.5535, 0.8392], ["Nd", 0.543, 0.2996, 0.8158], ["Nd", 0.1953, 0.7014, 0.9308], ["O", 0.6446, 0.6997, 0.9168], ["O", 0.9527, 0.4142, 0.7108], ["O", 0.8334, 0.6882, 0.6457], ["O", 0.4913, 0.0027, 0.6461], ["O", 0.3619, 0.3044, 0.7871], ["O", 0.3388, 0.1691, 0.9637], ["Nd", 0.2734, 0.9641, 0.8549], ["O", 0.3552, 0.6463, 0.7994], ["Nd", 0.9337, 0.604, 0.6809], ["Nd", 0.9713, 0.7029, 0.8003], ["O", 0.7685, 0.5443, 0.836], ["O", 0.1663, 0.3334, 0.6476], ["Zr", 0.0968, 0.5744, 0.7412], ["O", 0.4094, 0.8802, 0.9058], ["O", 0.5083, 0.5048, 0.9641], ["O", 0.0466, 0.504, 0.8972], ["O", 0.7016, 0.1702, 0.6989], ["Nd", 0.9585, 0.2971, 0.9279], ["Nd", 0.9722, 0.2528, 0.6787], ["O", 0.8568, 0.5627, 0.7336], ["O", 0.9907, 0.9894, 0.9637], ["Zr", 0.9119, 0.5192, 0.8651], ["Zr", 0.1621, 0.1245, 0.9406], ["O", 0.812, 0.171, 0.7548], ["O", 0.8416, 0.7709, 0.7682], ["O", 0.3453, 0.1687, 0.6457], ["O", 0.6633, 0.8277, 0.6449], ["O", 0.71, 0.091, 0.9017], ["O", 0.1765, 0.0463, 0.7645], ["Zr", 0.3119, 0.3019, 0.8832], ["Zr", 0.3589, 0.4907, 0.7748], ["O", 0.1633, 0.8419, 0.9628], ["O", 0.6377, 0.3702, 0.7673], ["O", 0.6845, 0.6826, 0.7047], ["O", 0.9467, 0.3886, 0.8366], ["O", 0.3765, 0.498, 0.8649], ["Nd", 0.4377, 0.5711, 0.6871], ["O", 0.9964, 0.003, 0.6461], ["O", 0.7913, 0.5503, 0.8976]]}, "definitions": "The barrier for holes is the channel's valence edge less the insulator's, and that for electrons is the insulator's conduction edge less the channel's. By our own rule, the glass's valence edge passes over one filled level for every 20 anions, which in oxides usually puts it 0.2 to 0.7 eV under the highest, and with nitrogen can put it further. Its conduction edge passes over up to as many empty levels that are spread over fewer than ten atoms.", "run_times": ["r²SCAN and HSE06 on the channel's crystal in our DFT code (8 atoms): 8 s on 16 vCPUs (Intel Xeon).", "melt, quench and vibrations of the glass with PET-MAD, 6 runs (99 atoms): 1,212 to 2,314 s each on 4 vCPUs (AMD EPYC, Intel Xeon).", "r²SCAN relaxation of the glass in our DFT code, 6 runs (99 atoms): 131 to 801 s each on 16 vCPUs (AMD EPYC, Intel Xeon).", "levels of the glass in our DFT code, once with HSE06 and twice with dielectric-dependent PBE0, 6 runs (99 atoms): 216 to 398 s each on 16 vCPUs (AMD EPYC).", "melt and quench of the insulator on the channel with PET-MAD, 10 runs (268 atoms): 650 to 2,106 s each on 16 vCPUs (AMD EPYC, Intel Xeon).", "r²SCAN relaxation of the stack in our DFT code, 10 runs (364 atoms): 235 to 566 s each on 16 vCPUs (AMD EPYC, Intel Xeon)."]}